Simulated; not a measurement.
{"reaction": "[Ca(H₂O)₈]²⁺ + H₂PO₄⁻ ⇌ [Ca(H₂PO₄)(H₂O)₇]⁺ + H₂O", "what": "Binding of H₂PO₄⁻, to give Ca(II) with 1 × phosphate, at a net charge of +1", "ligand": {"name": "phosphate", "as_a_neutral_molecule": "H₃PO₄", "SMILES_without_its_movable_protons,_and_with_its_donors_numbered": "[O-:1]P([O-:2])([O-:3])=[O:4]"}, "about": "An equilibrium in water at 25 °C and infinite dilution, of the sort that decides what wet etches, cleans and polishes dissolve and keep in solution. A complex here has one central atom, and is given in its lowest form found, with whatever number of bound waters that has. Ions and ligands are crossed to fill series, so many of these species would really precipitate, polymerise or react further, or form too slowly to be seen, and none of that is considered.", "series": ["Binding of H₂PO₄⁻, to give M(II) with 1 × phosphate, at a net charge of +1", "Binding of L, with a charge of −1, to give Ca(II) with 1 × L, at a net charge of +1", "Binding of H₂PO₄⁻, to give Ca(II) with n × phosphate, at a net charge of +2 − n"], "method": {"solvent": "There are two models of the water, both inside a continuum. The fuller one gives each solute 12 explicit outer waters, beyond any that are bound to its centre. The other has no outer waters. The continuum has no hydrogen bonds, and hydrates small or highly charged ions too weakly, so without outer waters a reaction that neutralises charge is often too favourable by many powers of ten.", "structures": "The learned potential OrbMol-v2, with a cheap continuum and corrections from DFT, searched the number of bound waters, the donors, the protons' places, the shape and the conformation. The lowest forms were then relaxed in B3LYP-D4 by PySCF, in C-PCM water with SMD's radii, with def2-SVP on H to F, def2-TZVP on heavier atoms (less the main groups' f functions), and diffuse functions on N, chalcogens and halogens. They were ranked by their free energy in ωB97M-V, the main method, less 8 kJ/mol for each bound water, which is our estimate of its gain from outer waters. The lowest was given outer waters, as were any close second and any likely form with one or two more bound waters, which may last only among outer ones. The lowest of those was then taken, by that method and the potential's vibrations, or by DFT's own where those were in doubt. It's used in every method. The model with no outer waters uses the form from which that cluster was begun, which needn't be its own lowest. Except under its clusters, a species is described below as it is with no outer waters.", "outer_waters": "The learned potential searched about 250 arrangements of the outer waters on that form, and B3LYP-D4 relaxed the whole of the likeliest cluster in which the solute keeps its protons and ligands. Its vibrations are from one-sided differences of DFT's forces, less the potential's estimate of their anharmonic error. A solute X has the chemical potential of X(H₂O)₁₂, less that of (H₂O)₁₂ at a twelfth of the liquid's concentration. One minimum so stands for the liquid's many arrangements. Bound waters may come off as it relaxes, which leaves more than 12 outer ones, and those further ones are subtracted at water's own chemical potential. The solute's conformation isn't searched again among the waters, so it may keep an inner hydrogen bond that they would really open. A free ligand, or an ion with only water's ligands, usually has the mean of two or three independent searches. Any CCSD(T) value with outer waters is ωB97M-V's, plus what CCSD(T) changes in the reaction without them, in which each proton is for this counted as H₃O⁺ less H₂O. There is none if a species has another form among the waters.", "free_energies": "All methods share the terms for nuclear motion: a rigid rotor with B3LYP-D4's unscaled harmonic vibrations, from differences of its forces, with Grimme's free-rotor entropy for modes under about 100 cm⁻¹. Small imaginary wavenumbers, which waters' nearly free turns often give, count as real. The terms include the spin's multiplicity and the symmetry number, which for a complex and its clusters is that of its donors on the nearest ideal polyhedron, halved if it's chiral and its ligand isn't. A linear complex has the whole molecule's, if that is larger. Other forms, conformers and orbital degeneracy aren't counted. Solutes are at 1 mol/L, and water is the pure liquid.", "energies": "Final energies are single points by PySCF, in the def2-TZVPD basis with density fitting, in SMD's continuum of water at 25 °C, with SMD18's radii for Br and I and at least 2 Å for each metal. Elements past Kr have def2's scalar-relativistic core potentials, and there is no other relativity, no spin–orbit coupling and no counterpoise correction. The second continuum is C-PCM, with 1.2 times the van der Waals radii (1.32 Å for H, and at least 2.4 Å for metals) and no surface tensions. The values in a vacuum are on the same structures. There most ions with two or more negative charges don't bind their last electrons, which only the basis holds in.", "water": "With outer waters, a water molecule's chemical potential is the step from (H₂O)₁₂ to (H₂O)₁₃, by the means of about 16 searches of each. Without them, it's that of one molecule in the continuum, at 55.34 mol/L.", "properties": "Charges, spins and Wiberg's bond orders are of ωB97M-V's orbitals in SMD, in intrinsic atomic orbitals that are built on the free atoms' Hartree–Fock orbitals. The frontier levels are that calculation's too, where the lowest empty one is often a diffuse state, and the dipole is about the centre of mass.", "tests": "Of 464 species that were searched again with twice the starts, 13 came out over 14 kJ/mol lower with outer waters, which is 2.5 powers of ten in a constant, and 13 as much higher. The largest fall was 25 kJ/mol. Of 925 searches of outer waters on ions that had several, 1 ended over 25 kJ/mol above their middle one, or the lower of two. Such a stray is left out, but wouldn't be noticed in a complex with a ligand, which nearly always has only one. In 189 reactions with no outer waters, ωB97M-V/def2-QZVPPD was 2.9 kJ/mol from the main method on average (4.2% of their free energies' mean size). In 189 reactions with no outer waters, ωB97M-V by Psi4 was 0.9 kJ/mol from the main method on average (1.3% of their free energies' mean size).", "runs": "The runs below include those on rival forms, whose warnings needn't apply to the forms that are used."}, "results": [{"model": "with 12 outer waters", "equation": "[Ca(H₂O)₈]²⁺ + H₂PO₄⁻ ⇌ [Ca(H₂PO₄)(H₂O)₇]⁺ + H₂O", "known_error": "Against 553 binding constants that were measured, or follow from measured constants, ωB97M-V's values with 12 outer waters were 2.5 powers of ten off on average (50% of their mean size), with a mean error of +1.8. The other methods' average misses were: PBE0-D3(BJ) 3.3, r²SCAN-D4 2.9, CCSD(T) 2.5 (on 131). Between like-charged cases that differ only in the ion or the ligand, the 2741 changes were off by 67% of their measured mean size, and 92% of the 1754 of a power of ten or more had the right sign. Within one oxidation state, the 2708 changes were off by 67% of their measured mean size, and 92% of the 1736 of a power of ten or more had the right sign. The check of ωB97M-V, whose marks were 2 powers of ten, 50% and 85%, was missed. For the 270 with a ligand that we class, like this one, as binding by one donor, the mean error was +0.3, with a standard deviation of 1.9. For the 137 with this case's charges, the mean error was +1.3, with a standard deviation of 2.0. For the 14 with this ion, the mean error was +2.7, with a standard deviation of 3.2. For the 30 with this ligand, the mean error was −0.5, with a standard deviation of 2.0.", "scatter": "Independent searches of one solute's outer waters scatter by about 6 kJ/mol, which here is a standard deviation of about 1.4 in the value.", "log₁₀ K of binding": {"ωB97M-V": -0.2, "PBE0-D3(BJ)": 0.9, "r²SCAN-D4": -0.3}, "agreement": "The 3 methods differ in sign, and span 1.2. They share the structures and the model of the water, whose errors aren't in that spread."}, {"model": "with no outer waters", "equation": "[Ca(H₂O)₉]²⁺ + H₂PO₄⁻ ⇌ [Ca(H₂PO₄)(H₂O)₇]⁺ + 2 H₂O", "known_error": "Against 553 binding constants that were measured, or follow from measured constants, ωB97M-V's values with no outer waters were 9.3 powers of ten off on average (185% of their mean size), with a mean error of +9.3. The other methods' average misses were: PBE0-D3(BJ) 10.0, r²SCAN-D4 10.1, LC-ωPBE-D3(BJ) 10.4, CCSD(T) 9.1 (on 188). Between like-charged cases that differ only in the ion or the ligand, the 2741 changes were off by 121% of their measured mean size, and 93% of the 1754 of a power of ten or more had the right sign. Within one oxidation state, the 2708 changes were off by 120% of their measured mean size, and 93% of the 1736 of a power of ten or more had the right sign. The check of ωB97M-V, whose marks were 2 powers of ten, 50% and 85%, was missed. For the 270 with a ligand that we class, like this one, as binding by one donor, the mean error was +6.9, with a standard deviation of 5.1. For the 137 with this case's charges, the mean error was +7.7, with a standard deviation of 4.2. For the 14 with this ion, the mean error was +9.7, with a standard deviation of 5.2. For the 30 with this ligand, the mean error was +6.5, with a standard deviation of 3.8.", "log₁₀ K of binding": {"ωB97M-V": 5.8, "PBE0-D3(BJ)": 6.8, "r²SCAN-D4": 6.1, "LC-ωPBE-D3(BJ)": 6.8}, "agreement": "The 4 methods agree in sign, and span 1.0, or 17% of ωB97M-V's value. They share the structures and the model of the water, whose errors aren't in that spread.", "in_another_continuum": {"ωB97M-V in C-PCM": 7.6}}], "free_energy's_parts_kJ_per_mol": {"ωB97M-V energy in a vacuum": -739.4, "ωB97M-V SMD solvation": 705.8, "B3LYP-D4 nuclear motion, with spin and symmetry": 0.2, "total with no outer waters": -33.3, "ωB97M-V change to the model with outer waters": 34.5, "total with 12 outer waters": 1.2}, "species": [{"species": "[Ca(H₂O)₉]²⁺", "spin": "singlet", "coordination_number": 9, "shape": "tricapped trigonal prismatic", "bonds_to_the_centre": [{"donor": "H₂O", "B3LYP-D4_lengths_Å": [2.472, 2.479, 2.487, 2.487, 2.497, 2.512, 2.567, 2.656, 2.677], "ωB97M-V_bond_orders": [0.06, 0.06, 0.05, 0.06, 0.05, 0.05, 0.04, 0.04, 0.04]}], "ωB97M-V_charges_e": {"Ca": 1.75, "H₂O, on average": 0.03}, "most_positive_proton": {"on": "O", "ωB97M-V_charge_e": 0.421, "B3LYP-D4_bond_length_Å": 0.97}, "ωB97M-V_levels_eV": {"highest filled": -11.918, "lowest empty": 0.294}, "ωB97M-V_dipole_D": 3.21, "ωB97M-V_SMD_solvation_energy_kJ_per_mol": -825.2, "B3LYP-D4_zero_point_energy_kJ_per_mol": 558.8, "symmetry_number": 6, "searched": {"relaxations by the learned potential": 264, "constitutions ranked by DFT": 12, "forms that DFT began to relax": 6}, "other_forms": [{"form": "[Ca(H₂O)₈]²⁺", "spin": "singlet", "shape": "square antiprismatic", "donors": {"H₂O": 8}, "free_energy_above_it_with_no_outer_waters_kJ_per_mol": {"ωB97M-V": -18.5, "PBE0-D3(BJ)": -20.8, "r²SCAN-D4": -16.7, "LC-ωPBE-D3(BJ)": -23.5}}, {"form": "[Ca(H₂O)₇]²⁺", "spin": "singlet", "shape": "pentagonal bipyramidal", "donors": {"H₂O": 7}, "free_energy_above_it_with_no_outer_waters_kJ_per_mol": {"ωB97M-V": -15.8, "PBE0-D3(BJ)": -21.1, "r²SCAN-D4": -13.0, "LC-ωPBE-D3(BJ)": -25.9}}], "forms_compared_with_outer_waters": {"about": "Each is from its own search, and as DFT left it. Their free energies are by ωB97M-V and the learned potential's vibrations, and are unsure by about 10 kJ/mol. ", "forms": [{"form": "[Ca(H₂O)₈]²⁺", "spin": "singlet", "shape": "dodecahedral", "donors": {"H₂O": 8}, "free_energy_kJ_per_mol": 0}, {"form": "[Ca(H₂O)₈]²⁺", "spin": "singlet", "shape": "square antiprismatic", "donors": {"H₂O": 8}}]}, "its_clusters_with_outer_waters": [{"its_form_in_this_cluster": {"form": "[Ca(H₂O)₈]²⁺", "spin": "singlet", "shape": "dodecahedral", "donors": {"H₂O": 8}}, "hydrogen_bonds_given_to_the_outer_waters": 13, "hydrogen_bonds_taken_from_them": 6, "ωB97M-V_charge_on_them_e": 0.41, "B3LYP-D4_bonds_to_the_centre_Å": {"H₂O": [2.457, 2.47, 2.472, 2.488, 2.489, 2.501, 2.555, 2.726]}, "ωB97M-V_chemical_potential_less_that_with_no_outer_waters_kJ_per_mol": 3.6}, {"its_form_in_this_cluster": {"form": "[Ca(H₂O)₈]²⁺", "spin": "singlet", "shape": "square antiprismatic", "donors": {"H₂O": 8}}, "hydrogen_bonds_given_to_the_outer_waters": 13, "hydrogen_bonds_taken_from_them": 5, "ωB97M-V_charge_on_them_e": 0.48, "B3LYP-D4_bonds_to_the_centre_Å": {"H₂O": [2.448, 2.454, 2.456, 2.528, 2.542, 2.543, 2.567, 2.571]}, "ωB97M-V_chemical_potential_less_that_with_no_outer_waters_kJ_per_mol": 7.1}]}, {"species": "H₂PO₄⁻", "spin": "singlet", "the_ligands'_movable_protons_are_on": {"phosphoryl O": 2}, "most_positive_proton": {"on": "O", "ωB97M-V_charge_e": 0.425, "B3LYP-D4_bond_length_Å": 0.972}, "ωB97M-V_most_negative_donor's_charge_e": -1.15, "ωB97M-V_levels_eV": {"highest filled": -10.237, "lowest empty": 0.925}, "ωB97M-V_dipole_D": 7.3, "ωB97M-V_SMD_solvation_energy_kJ_per_mol": -314.3, "B3LYP-D4_zero_point_energy_kJ_per_mol": 95.9, "symmetry_number": 1, "searched": {"relaxations by the learned potential": 176, "constitutions ranked by DFT": 1, "forms that DFT began to relax": 2}, "its_clusters_with_outer_waters": [{"hydrogen_bonds_given_to_the_outer_waters": 2, "hydrogen_bonds_taken_from_them": 7, "ωB97M-V_charge_on_them_e": -0.21, "ωB97M-V_chemical_potential_less_that_with_no_outer_waters_kJ_per_mol": -25.5}, {"hydrogen_bonds_given_to_the_outer_waters": 2, "hydrogen_bonds_taken_from_them": 8, "ωB97M-V_charge_on_them_e": -0.24, "ωB97M-V_chemical_potential_less_that_with_no_outer_waters_kJ_per_mol": -30.9}, {"hydrogen_bonds_given_to_the_outer_waters": 2, "hydrogen_bonds_taken_from_them": 6, "ωB97M-V_charge_on_them_e": -0.21, "ωB97M-V_chemical_potential_less_that_with_no_outer_waters_kJ_per_mol": -27.9}]}, {"species": "[Ca(H₂PO₄)(H₂O)₇]⁺", "spin": "singlet", "coordination_number": 8, "shape": "dodecahedral", "bonds_to_the_centre": [{"donor": "phosphoryl O of H₂PO₄", "B3LYP-D4_lengths_Å": [2.464], "ωB97M-V_bond_orders": [0.06]}, {"donor": "H₂O", "B3LYP-D4_lengths_Å": [2.437, 2.451, 2.453, 2.482, 2.488, 2.502, 2.562], "ωB97M-V_bond_orders": [0.06, 0.06, 0.06, 0.06, 0.05, 0.05, 0.04]}], "ωB97M-V_charges_e": {"Ca": 1.76, "H₂PO₄": -0.81, "H₂O, on average": 0.01}, "the_ligands'_movable_protons_are_on": {"phosphoryl O": 2}, "most_positive_proton": {"on": "O", "ωB97M-V_charge_e": 0.435, "B3LYP-D4_bond_length_Å": 0.973}, "ωB97M-V_levels_eV": {"highest filled": -10.72, "lowest empty": 0.389}, "ωB97M-V_dipole_D": 18.17, "ωB97M-V_SMD_solvation_energy_kJ_per_mol": -372.1, "B3LYP-D4_zero_point_energy_kJ_per_mol": 538.6, "symmetry_number": 1, "searched": {"relaxations by the learned potential": 660, "constitutions ranked by DFT": 79, "forms that DFT began to relax": 14}, "other_forms": [{"form": "[Ca(H₂PO₄)(H₂O)₆]⁺", "spin": "singlet", "shape": "capped trigonal prismatic", "donors": {"phosphoryl O of H₂PO₄": 1, "H₂O": 6}, "the_ligands'_movable_protons_are_on": {"phosphoryl O": 2}, "free_energy_above_it_with_no_outer_waters_kJ_per_mol": {"ωB97M-V": -6.2, "PBE0-D3(BJ)": -8.8, "r²SCAN-D4": -4.3, "LC-ωPBE-D3(BJ)": -10.6}}, {"form": "[Ca(H₂PO₄)(H₂O)₅]⁺", "spin": "singlet", "shape": "octahedral", "donors": {"phosphoryl O of H₂PO₄": 1, "H₂O": 5}, "the_ligands'_movable_protons_are_on": {"phosphoryl O": 2}, "free_energy_above_it_with_no_outer_waters_kJ_per_mol": {"ωB97M-V": 1.3, "PBE0-D3(BJ)": -5.4, "r²SCAN-D4": 5.5, "LC-ωPBE-D3(BJ)": -8.9}}], "B3LYP-D4_harmonic_wavenumbers_cm⁻¹": "18 30 38 60 65 75 82 94 99 102 106 110 115 121 127 130 134 147 157 172 173 182 187 192 198 206 214 226 233 238 245 264 265 270 286 298 334 355 365 368 374 381 402 407 424 464 469 493 508 578 608 744 809 851 1003 1021 1091 1208 1569 1570 1574 1574 1575 1584 1596 3386 3611 3633 3749 3754 3769 3772 3772 3772 3821 3822 3826 3847 3850 3850 3852", "B3LYP-D4_atoms_Å": "Ca 0.000 0.000 0.000; O -1.066 1.698 1.433; P -2.200 1.577 2.409; O -2.383 2.926 3.255; O -2.164 0.454 3.394; O -3.519 1.487 1.475; O -0.671 2.169 -1.186; O 1.151 0.021 -2.164; O -0.352 -1.159 2.114; O -0.426 -2.256 -0.960; O 2.093 -1.315 0.390; O -2.423 -0.338 -0.421; O 1.768 1.566 0.661; H 1.621 2.524 0.622; H 2.051 -2.084 0.978; H -2.781 -0.450 -1.314; H 0.239 -2.951 -0.840; H -1.397 2.129 -1.826; H -1.023 -0.719 2.691; H 1.031 0.773 -2.765; H 2.627 -1.606 -0.365; H -2.382 3.739 2.721; H -3.018 0.290 0.031; H -1.275 -2.679 -0.762; H 2.683 1.436 0.370; H -0.558 -2.105 2.136; H -1.088 2.423 -0.338; H 1.169 -0.762 -2.736; H -4.342 1.295 1.958", "forms_compared_with_outer_waters": {"about": "Each is from its own search, and as DFT left it. Their free energies are by ωB97M-V and the learned potential's vibrations, and are unsure by about 10 kJ/mol. ", "forms": [{"form": "[Ca(H₂PO₄)(H₂O)₇]⁺", "spin": "singlet", "shape": "square antiprismatic", "donors": {"phosphoryl O of H₂PO₄": 1, "H₂O": 7}, "the_ligands'_movable_protons_are_on": {"phosphoryl O": 2}, "free_energy_kJ_per_mol": 0}, {"form": "[Ca(H₂PO₄)(H₂O)₆]⁺", "spin": "singlet", "shape": "capped trigonal prismatic", "donors": {"phosphoryl O of H₂PO₄": 1, "H₂O": 6}, "the_ligands'_movable_protons_are_on": {"phosphoryl O": 2}, "free_energy_kJ_per_mol": 9}]}, "its_clusters_with_outer_waters": [{"hydrogen_bonds_given_to_the_outer_waters": 12, "hydrogen_bonds_taken_from_them": 7, "ωB97M-V_charge_on_them_e": 0.32, "B3LYP-D4_bonds_to_the_centre_Å": {"phosphoryl O of H₂PO₄": [2.33], "H₂O": [2.475, 2.499, 2.513, 2.535, 2.542, 2.547, 2.699]}, "ωB97M-V_chemical_potential_less_that_with_no_outer_waters_kJ_per_mol": -6.3}], "the_first_cluster's_B3LYP-D4_atoms_Å": "Ca 0.000 0.000 0.000; O -0.250 1.493 1.771; P -1.247 1.648 2.886; O -0.961 2.969 3.714; O -1.369 0.506 3.859; O -2.661 1.899 2.147; O -0.906 1.858 -1.488; O 1.029 -0.513 -2.191; O -0.400 -1.505 2.205; O -0.796 -2.253 -0.778; O 1.903 -1.401 0.814; O -2.530 -0.054 0.153; O 1.948 1.610 -0.273; H 1.897 2.453 0.239; H 1.435 -1.655 1.633; H -2.911 0.160 -0.729; H -0.032 -2.881 -0.815; H -1.670 1.486 -1.983; H -0.697 -0.882 2.906; H 1.219 0.295 -2.715; H 2.709 -0.902 1.079; H -0.751 3.766 3.121; H -2.778 0.680 0.753; H -1.442 -2.642 -0.159; H 2.023 1.887 -1.208; H -1.157 -2.098 2.061; H -1.295 2.586 -0.947; H 0.534 -1.098 -2.784; H -3.503 1.705 2.677; O -3.055 0.463 -2.494; H -2.754 -0.404 -2.873; H -3.860 0.715 -2.970; O 2.982 2.205 3.259; H 3.401 1.547 2.656; H 3.699 2.527 3.825; O 3.843 0.458 1.281; H 4.760 0.418 0.969; H 3.327 0.925 0.576; O -3.541 -1.181 3.792; H -2.732 -0.618 3.859; H -3.410 -1.686 2.962; O 1.546 -3.654 -0.719; H 1.886 -2.885 -0.205; H 2.014 -3.621 -1.567; O -0.405 4.908 2.048; H 0.494 4.611 1.763; H -0.999 4.645 1.309; O -2.952 -2.456 1.280; H -2.974 -1.584 0.809; H -3.692 -2.977 0.934; O -4.816 1.186 3.432; H -4.528 0.242 3.550; H -5.586 1.154 2.844; O -2.073 -1.951 -3.192; H -1.571 -2.112 -2.354; H -1.406 -1.959 -3.895; O 1.344 2.113 -2.960; H 0.441 2.228 -2.572; H 1.401 2.691 -3.734; O -2.109 3.760 0.135; H -2.845 4.254 -0.258; H -2.514 3.158 0.797; O 2.026 3.862 1.334; H 2.720 4.479 1.058; H 2.407 3.357 2.101"}], "run_times": ["a search by a learned potential (OrbMol-v2, with a cheap continuum), with single points by B3LYP-D4 in C-PCM water in PySCF, 3 runs (3 to 28 atoms): 18 to 263 s each on 8 vCPUs (AMD EPYC).", "relaxation of the likeliest forms by B3LYP-D4 in C-PCM water, in PySCF, 2 runs (22 to 28 atoms): 233 to 1,302 s each on 8 vCPUs (AMD EPYC).", "a search by a learned potential (OrbMol-v2, with a cheap continuum), with single points and forces by B3LYP-D4 in C-PCM water in PySCF (28 atoms): 265 s on 8 vCPUs (AMD EPYC).", "relaxation of the likeliest forms by B3LYP-D4 in C-PCM water, in PySCF, 2 runs (3 to 7 atoms): 17 to 50 s each on 4 vCPUs (AMD EPYC).", "vibrations by B3LYP-D4 in C-PCM water, in PySCF, 2 runs (3 to 7 atoms): 5 to 67 s each on 4 vCPUs (AMD EPYC).", "def2-TZVPD single points in PySCF, in four functionals in SMD water, and in ωB97M-V also in C-PCM and a vacuum, 11 runs (3 to 28 atoms): 11 to 1,006 s each on 4 vCPUs (AMD EPYC, Intel Xeon).", "vibrations by B3LYP-D4 in C-PCM water, in PySCF, 7 runs (22 to 29 atoms): 368 to 1,351 s each on 16 vCPUs (AMD EPYC, Intel Xeon).", "a search of outer waters by a learned potential (OrbMol-v2, with a cheap continuum), 9 runs (43 to 65 atoms): 651 to 1,670 s each on 32 vCPUs (AMD EPYC, Intel Xeon).", "relaxation with outer waters by B3LYP-D4 in C-PCM water, in PySCF, 7 runs (43 to 64 atoms): 320 to 1,506 s each on 16 vCPUs (AMD EPYC, Intel Xeon).", "def2-TZVPD single points in PySCF, in three functionals in SMD water, 6 runs (61 to 65 atoms): 722 to 1,237 s each on 32 vCPUs (AMD EPYC, Intel Xeon).", "vibrations with outer waters by B3LYP-D4 in C-PCM water, in PySCF, 13 runs (43 to 65 atoms): 1,238 to 3,889 s each on 32 vCPUs (AMD EPYC, Intel Xeon).", "def2-TZVPD single points in PySCF, in three functionals in SMD water, 3 runs (43 atoms): 411 to 801 s each on 16 vCPUs (AMD EPYC).", "a search by a learned potential (OrbMol-v2, with a cheap continuum), with single points by B3LYP-D4 in C-PCM water in PySCF (29 atoms): 516 s on 16 vCPUs (AMD EPYC).", "relaxation of the likeliest forms by B3LYP-D4 in C-PCM water, in PySCF, 3 runs (29 atoms): 312 to 1,066 s each on 16 vCPUs (AMD EPYC).", "a search by a learned potential (OrbMol-v2, with a cheap continuum), with single points and forces by B3LYP-D4 in C-PCM water in PySCF, 2 runs (32 atoms): 519 to 927 s each on 16 vCPUs (AMD EPYC, Intel Xeon).", "def2-TZVPD single points in PySCF, in four functionals in SMD water, and in ωB97M-V also in C-PCM and a vacuum, 2 runs (29 atoms): 736 to 833 s each on 8 vCPUs (AMD EPYC, Intel Xeon).", "relaxation with outer waters by B3LYP-D4 in C-PCM water, in PySCF, 2 runs (62 to 65 atoms): 819 to 969 s each on 32 vCPUs (AMD EPYC)."]}